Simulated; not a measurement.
{"formula": "Y2Ir2Cu", "space_group": "Immm", "property": "electric field gradients and quadrupole couplings", "method": {"name": "r²SCAN", "program": "dft", "known_error": "These runs use's own PAW data, which differ from the ground state's."}, "notes": ["The gradients are for atoms at rest. Vzz is the tensor's principal value of largest size. A coupling is the size of eQVzz/h, for the isotope's tabulated quadrupole moment Q (Stone, IAEA, INDC(NDS)-0833, 2021).", "Spin–orbit coupling is left out, which can move the gradients at and beside Ir. In our tests it moved some heavy elements' by next to nothing, and Bi's in Bi₂Se₃ by over half."], "caution": "Some of these results are doubtful; see the notes after them.", "values": {"sites": {"Y": {"Vzz_1e21_V_per_m2": -7.66, "asymmetry": 0.69}, "Ir": {"Vzz_1e21_V_per_m2": -33.7, "asymmetry": 0.76, "Vzz_axis": "along b (towards a neighbouring Ir)", "isotope": "191Ir", "quadrupole_coupling_size_MHz": 664, "highest_NQR_line_MHz": 363}, "Cu": {"Vzz_1e21_V_per_m2": 6.19, "asymmetry": 0.15, "isotope": "63Cu", "quadrupole_coupling_size_MHz": 33.0, "highest_NQR_line_MHz": 16.5}}}, "structure": {"cell": {"a": 4.189, "b": 5.681, "c": 8.195}, "sites": [["Y", "4i", 0, 0, 0.2944], ["Ir", "4g", 0, 0.2707, 0], ["Cu", "2b", 0, 0.5, 0.5]], "relaxed_in": "r²SCAN", "starting_structure": "a calculated one from the Alexandria database"}, "ground_state": {"method": "r²SCAN", "program": "dft", "energy_above_hull_meV_per_atom": 0, "magnetic_order": "none"}, "notes_on_the_results": {"notes": ["By Löwdin's projections in the DFT code, Ir's d orbitals hold 8.20 electrons, and dxy + dx²−y² − (dxz + dyz)/2 − dz² is +0.18, with z along the axis of Vzz. These counts move charge from anions to cations, so they compare only between sites with like neighbours, and to about 0.03 electron. A positive imbalance makes Vzz more positive, but uneven p orbitals, which aren't counted, often outweigh it.", "The gradient at Ir is less sure than the known error says.", "At Y and Cu, a coarser mesh of k-points may change the gradient by up to a quarter, or by 0.04 × 10²¹ V/m² where it is small."]}, "run_times": {"this_property": ["r²SCAN single point with electric field gradients (5 atoms, 4,000 k-points): 2.4 min on 4 vCPUs (Intel Xeon).", "r²SCAN single point with electric field gradients on a coarser k-mesh as a check (5 atoms, 2,025 k-points): 28 s on 4 vCPUs (Intel Xeon).", "r²SCAN single point (5 atoms, 864 k-points): 20 s on 4 vCPUs (AMD EPYC).", "Together these used 13 vCPU-minutes."]}}